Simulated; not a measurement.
{"formula": "FeCoIrAl", "space_group": "F-43m", "property": "plasma frequency and Fermi velocity", "method": {"name": "r²SCAN", "program": "The DFT code and BoltzTraP2 26.3.1", "known_error": "In our tests on 28 metals, its plasma frequencies missed the measured ones by 13% in the median and were mostly too high, most of all in the magnets Fe and FeSn, at 1.7 and 2.6 times the measured."}, "notes": ["BoltzTraP2 interpolated the bands from 145 irreducible k-points. The sums over the Fermi surface are at 300 K, without spin–orbit coupling. The plasma frequency is Drude's, unscreened. All electrons are taken to have one mean free path λ, which isn't calculated. Correlations that make electrons heavier are left out.", "These are the figures of the magnetic order that is given, and can change much with that order.", "The remaining notes are on the crystal's structure and ground state.", "r²SCAN puts the magnetic metals Cr, Fe and Co too low in energy beside many of their compounds, so one that has been made can seem unstable, most of all where that element is among its competing phases.", "r²SCAN can give a metal moments that are too large, or that the real one lacks, and can choose the wrong order."], "structure": {"cell": {"a": 5.876}, "sites": [["Fe", "4a", 0, 0, 0], ["Co", "4c", 0.25, 0.25, 0.25], ["Ir", "4d", 0.75, 0.75, 0.75], ["Al", "4b", 0.5, 0.5, 0.5]], "relaxed_in": "r²SCAN", "starting_structure": "a calculated one from the Open Quantum Materials Database"}, "values": {"plasma_frequency_eV": 5.19, "rms_fermi_velocity_1e5_m_per_s": 9.28, "resistivity_times_mean_free_path_1e-16_ohm_m2": 17.4, "spin_polarisation_of_current_percent": 100}, "ground_state": {"method": "r²SCAN", "program": "dft", "energy_above_hull_meV_per_atom": 71, "magnetic_order": "ferromagnetic"}, "notes_on_the_results": {"notes": ["The mean plasma frequency is 5.19 eV for the majority spin and 0.00 eV for the minority spin, which add in squares. In these sums the two spins have 0.15 and 0.00 states per eV and atom. With one relaxation time, the current's spin polarisation is 100%, in favour of the majority spin."]}, "run_times": {"this_property": ["r²SCAN single point with band energies, 3 runs (4 atoms, 16×16×16 k-mesh, spin-polarised): from 14 s (bands at 56 k-points) to 28 s (bands at 320 k-points) on 4 vCPUs (AMD EPYC), summing to 56 s.", "BoltzTraP2, band interpolation and Boltzmann transport, 2 runs (4 atoms, 7 bands): 10 s (56 irreducible k-points) and 11 s (145 irreducible k-points) on 4 vCPUs (AMD EPYC).", "Together these used 5.1 vCPU-minutes."]}}